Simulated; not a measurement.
{"series": "A molecule breaks one of a surface atom's bonds (the etchant: F₂; the proton's relay: none; the atom's end groups: H; the atom's bonds to the solid: 3; the kind of bond: an end group's)", "what_changes": "the surface and its site", "about": "These values are gathered from the members' own records, and the series may have further members that aren't given here. A pair of members is compared in the methods that have both. The methods disagree on it if two put it in opposite orders, each by more than any stated margin, and it's otherwise too close to tell if one is within that margin. Signs are counted likewise. A percentage is null where the mean size is within the margin. Agreement between methods doesn't show that they're right.", "quantities": [{"quantity": "the largest rise on the whole way from the reactants to the products, any desorption included, in eV", "methods_and_checks": ["Plane-wave PAW DFT on slabs in the DFT code, with no zero-point terms. A learned potential proposed the structures, r²SCAN+rVV10 converged them, and any other method is a single point on those. Where 17 saddles from the same search were set against experiments, mostly for small molecules on silicon and metals, r²SCAN+rVV10's energy from the gas was off by 0.38 eV on average (70% of their mean size), and too low in 16. Against seven measured activation energies of eliminations from silanes, halodisilanes and germanes in the gas, r²SCAN+rVV10 with zero-point terms was off by 0.18 eV on average (8%), and missed our mark on the changes between like reactions (0.28 eV off, or about 100% of their mean size). On those molecules ωB97M-V (7%) and CCSD(T) (5%) met our marks. The highest step of one atom's removal didn't predict the measured activation energies of eight whole etches of Si and SiO₂, and missed our mark. Three of those, all by halogens or their atoms, had a stage for which no path to a stable product was found, and the other five were off by 0.8 eV on average (about 80%). RPBE has no dispersion term, so can put a state that dispersion binds, as it does a large adsorbed molecule, far too high. The methods' agreement is therefore also counted without it. A value “on a cluster” is a hybrid's on the slab, corrected to the named method on a cluster that is cut from it, and so isn't independent of that hybrid's."], "members": [{"member": "Si(100)-(2×1), with one H on each dimer atom; site 1; (*Si)₂(*SiH)SiH; bond to H", "note": "No saddle was found. Its own record lists a doubt. A search for the etchant's first reaction there has a record of its own. Its path was found by leading the etchant in along one line, and a free one may react elsewhere first. Its molecule's second half binds only later, and may well land elsewhere.", "r²SCAN+rVV10": 0.39, "CCSD(T) on a cluster": 0.36, "HSE06-D3(BJ)": 0.33, "rev-vdW-DF2": 0.34, "RPBE": 0.07, "ωB97M-V": 0.38}, {"member": "Si(111), with one H on each top Si atom; site 1; (*Si)₃SiH; bond to H", "note": "No saddle was found. Its own record lists a doubt. A search for the etchant's first reaction there has a record of its own. Its path was found by leading the etchant in along one line, and a free one may react elsewhere first. Its molecule's second half binds only later, and may well land elsewhere.", "r²SCAN+rVV10": 0.14, "CCSD(T) on a cluster": 0.11, "HSE06-D3(BJ)": 0.12, "rev-vdW-DF2": 0.12, "RPBE": 0.0, "ωB97M-V": 0.11}], "agreement": {"margin": 0.03, "all methods but CCSD(T) on a cluster and RPBE": {"on_each_member's_sign": {"agree": 2, "disagree": 0}, "on_each_pair's_order": {"agree": 1, "disagree": 0}}, "all methods": {"on_each_member's_sign": {"agree": 1, "disagree": 0, "too_close_to_tell": 1}, "on_each_pair's_order": {"agree": 1, "disagree": 0}}, "HSE06-D3(BJ) against r²SCAN+rVV10": {"on_each_member's_sign": {"agree": 2, "disagree": 0}, "on_each_pair's_order": {"agree": 1, "disagree": 0}, "mean_difference": -0.04, "mean_absolute_difference_as_percent_of_the_mean_size": 15.1, "mean_absolute_difference_in_changes_between_members_as_percent_of_their_mean_size": 16.0}, "rev-vdW-DF2 against r²SCAN+rVV10": {"on_each_member's_sign": {"agree": 2, "disagree": 0}, "on_each_pair's_order": {"agree": 1, "disagree": 0}, "mean_difference": -0.035, "mean_absolute_difference_as_percent_of_the_mean_size": 13.2, "mean_absolute_difference_in_changes_between_members_as_percent_of_their_mean_size": 12.0}, "ωB97M-V against r²SCAN+rVV10": {"on_each_member's_sign": {"agree": 2, "disagree": 0}, "on_each_pair's_order": {"agree": 1, "disagree": 0}, "mean_difference": -0.02, "mean_absolute_difference_as_percent_of_the_mean_size": 7.5, "mean_absolute_difference_in_changes_between_members_as_percent_of_their_mean_size": 8.0}, "CCSD(T) on a cluster against r²SCAN+rVV10": {"on_each_member's_sign": {"agree": 2, "disagree": 0}, "on_each_pair's_order": {"agree": 1, "disagree": 0}, "mean_difference": -0.03, "mean_absolute_difference_as_percent_of_the_mean_size": 11.3, "mean_absolute_difference_in_changes_between_members_as_percent_of_their_mean_size": 0.0}, "RPBE against r²SCAN+rVV10": {"on_each_member's_sign": {"agree": 1, "disagree": 0, "too_close_to_tell": 1}, "on_each_pair's_order": {"agree": 1, "disagree": 0}, "mean_difference": -0.23, "mean_absolute_difference_as_percent_of_the_mean_size": 86.8, "mean_absolute_difference_in_changes_between_members_as_percent_of_their_mean_size": 72.0}}}, {"quantity": "the reaction energy, in eV", "methods_and_checks": ["Plane-wave PAW DFT on slabs in the DFT code, with no zero-point terms. A learned potential proposed the structures, r²SCAN+rVV10 converged them, and any other method is a single point on those. Where 17 saddles from the same search were set against experiments, mostly for small molecules on silicon and metals, r²SCAN+rVV10's energy from the gas was off by 0.38 eV on average (70% of their mean size), and too low in 16. Against seven measured activation energies of eliminations from silanes, halodisilanes and germanes in the gas, r²SCAN+rVV10 with zero-point terms was off by 0.18 eV on average (8%), and missed our mark on the changes between like reactions (0.28 eV off, or about 100% of their mean size). On those molecules ωB97M-V (7%) and CCSD(T) (5%) met our marks. The highest step of one atom's removal didn't predict the measured activation energies of eight whole etches of Si and SiO₂, and missed our mark. Three of those, all by halogens or their atoms, had a stage for which no path to a stable product was found, and the other five were off by 0.8 eV on average (about 80%). RPBE has no dispersion term, so can put a state that dispersion binds, as it does a large adsorbed molecule, far too high. The methods' agreement is therefore also counted without it. A value “on a cluster” is a hybrid's on the slab, corrected to the named method on a cluster that is cut from it, and so isn't independent of that hybrid's."], "members": [{"member": "Si(100)-(2×1), with one H on each dimer atom; site 1; (*Si)₂(*SiH)SiH; bond to H", "note": "Its own record lists a doubt. A search for the etchant's first reaction there has a record of its own.", "r²SCAN+rVV10": -6.65, "CCSD(T) on a cluster": -6.76, "HSE06-D3(BJ)": -6.67, "rev-vdW-DF2": -6.41, "RPBE": -6.25, "ωB97M-V": -6.72}, {"member": "Si(111), with one H on each top Si atom; site 1; (*Si)₃SiH; bond to H", "note": "Its own record lists a doubt. A search for the etchant's first reaction there has a record of its own.", "r²SCAN+rVV10": -6.65, "CCSD(T) on a cluster": -6.75, "HSE06-D3(BJ)": -6.66, "rev-vdW-DF2": -6.41, "RPBE": -6.25, "ωB97M-V": -6.72}], "agreement": {"margin": 0.03, "all methods but CCSD(T) on a cluster and RPBE": {"on_each_member's_sign": {"agree": 2, "disagree": 0}, "on_each_pair's_order": {"agree": 0, "disagree": 0, "too_close_to_tell": 1}}, "all methods": {"on_each_member's_sign": {"agree": 2, "disagree": 0}, "on_each_pair's_order": {"agree": 0, "disagree": 0, "too_close_to_tell": 1}}, "HSE06-D3(BJ) against r²SCAN+rVV10": {"on_each_member's_sign": {"agree": 2, "disagree": 0}, "on_each_pair's_order": {"agree": 0, "disagree": 0, "too_close_to_tell": 1}, "mean_difference": -0.015, "mean_absolute_difference_as_percent_of_the_mean_size": 0.2, "mean_absolute_difference_in_changes_between_members_as_percent_of_their_mean_size": null}, "rev-vdW-DF2 against r²SCAN+rVV10": {"on_each_member's_sign": {"agree": 2, "disagree": 0}, "on_each_pair's_order": {"agree": 0, "disagree": 0, "too_close_to_tell": 1}, "mean_difference": 0.24, "mean_absolute_difference_as_percent_of_the_mean_size": 3.6, "mean_absolute_difference_in_changes_between_members_as_percent_of_their_mean_size": null}, "ωB97M-V against r²SCAN+rVV10": {"on_each_member's_sign": {"agree": 2, "disagree": 0}, "on_each_pair's_order": {"agree": 0, "disagree": 0, "too_close_to_tell": 1}, "mean_difference": -0.07, "mean_absolute_difference_as_percent_of_the_mean_size": 1.1, "mean_absolute_difference_in_changes_between_members_as_percent_of_their_mean_size": null}, "CCSD(T) on a cluster against r²SCAN+rVV10": {"on_each_member's_sign": {"agree": 2, "disagree": 0}, "on_each_pair's_order": {"agree": 0, "disagree": 0, "too_close_to_tell": 1}, "mean_difference": -0.105, "mean_absolute_difference_as_percent_of_the_mean_size": 1.6, "mean_absolute_difference_in_changes_between_members_as_percent_of_their_mean_size": null}, "RPBE against r²SCAN+rVV10": {"on_each_member's_sign": {"agree": 2, "disagree": 0}, "on_each_pair's_order": {"agree": 0, "disagree": 0, "too_close_to_tell": 1}, "mean_difference": 0.4, "mean_absolute_difference_as_percent_of_the_mean_size": 6.0, "mean_absolute_difference_in_changes_between_members_as_percent_of_their_mean_size": null}}}]}